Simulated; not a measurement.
{"formula": "BaAg6Sb2", "space_group": "P4/mmm", "property": "Mössbauer parameters", "of": {"nucleus": "121Sb"}, "method": {"name": "r²SCAN", "program": "dft", "known_error": "In our tests its isomer shifts missed 16 measured ones by 0.5 mm/s on average, and its quadrupole couplings missed 83 measured ones of various elements, three of them Sb's, by 10% in the median."}, "notes": ["The parameters are for atoms at rest. Velocities are for the γ ray of 37.13 keV. The coupling is eQVzz, for the ground level's tabulated quadrupole moment Q of −543 mb (Stone, IAEA, INDC(NDS)-0833, 2021).", "The isomer shift is against InSb, from the density at the nucleus by a straight line that is fitted to the measured shifts of 16 sites. In our tests that line put InSb itself at +0.47 mm/s, and not at zero. How well it ranks similar crystals hasn't been tested.", "Spin–orbit coupling is left out, which can move the gradients at and beside Sb. In our tests it moved some heavy elements' by next to nothing, and Bi's in Bi₂Se₃ by over half."], "values": {"sites": {"Sb": {"isomer_shift_mm_per_s": -0.12, "quadrupole_coupling_mm_per_s": -10.98, "Vzz_1e21_V_per_m2": 25.1, "asymmetry": 0, "Vzz_axis": "along c"}}}, "structure": {"cell": {"a": 4.692, "c": 9.617}, "sites": [["Ba", "1a", 0, 0, 0], ["Ag", "1b", 0, 0, 0.5], ["Ag", "1d", 0.5, 0.5, 0.5], ["Ag", "4i", 0, 0.5, 0.3319], ["Sb", "2h", 0.5, 0.5, 0.1725]], "relaxed_in": "r²SCAN", "starting_structure": "a calculated one, made by putting other elements into a structure from the Materials Project or the Crystallography Open Database and relaxing it with the learned potential PET-OMat"}, "ground_state": {"method": "r²SCAN", "program": "dft", "energy_above_hull_meV_per_atom": 39, "magnetic_order": "none"}, "notes_on_the_results": {"notes": ["By Löwdin's projections, Sb's valence shell holds 1.68 s and 3.93 p electrons, of which the p orbital along the axis of Vzz holds 1.14 electrons, and the two across it 1.39 each on average. These counts move charge from anions to cations, so they compare only between sites with like neighbours, and to about 0.03 electron. In our tests such counts followed large changes of a gradient, but not always those of about 10%. In a few test crystals an s electron was worth about −19 mm/s of shift, and a p electron +1."]}, "run_times": {"this_property": ["r²SCAN single point with electric field gradients (9 atoms, 1,960 k-points): 16 s on 16 vCPUs (AMD EPYC).", "r²SCAN single point with electric field gradients (9 atoms, 968 k-points): 39 s on 4 vCPUs (AMD EPYC).", "r²SCAN single point (9 atoms, 432 k-points): 33 s on 4 vCPUs (AMD EPYC).", "Together these used 9.1 vCPU-minutes."]}}